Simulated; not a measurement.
{"formula": "Ba2BiMgSe5", "space_group": "Cmc2_1", "property": "Bader charges", "method": {"name": "r²SCAN+rVV10, with Bader's analysis of the density", "program": "our DFT code", "known_error": "In our tests on over 100 crystals, our DFT code's and VASP's mean charges of an element differed by 0.01 e in the median, and by about 0.3 e at most, in perchlorates, where our DFT code's match a calculation with all the electrons."}, "notes": ["Sites are numbered by element in the order of the structure's list, and are given only where an element's atoms differ by 0.05 e or more.", "A Bader charge is not an oxidation state: in a salt it's usually smaller, and in an alloy it also counts how the atoms share the space.", "Our own script averages the atoms' charges, and gives any maximum of the density on a bond between two like atoms of a non-metal or metalloid to those atoms.", "Electrons between the atoms, as in an electride, count as an atom's unless the density has a maximum there.", "The values leave out spin–orbit coupling."], "values": {"mean_charges_e": {"Ba": 1.45, "Bi": 1.13, "Mg": 1.64, "Se": -1.13}, "charges_of_unlike_sites_e": {"Se1": -1.33, "Se2": -0.91, "Se3": -1.02, "Se4": -1.05, "Se5": -1.36}, "mean_basin_volumes_Å3": {"Ba": 27.0, "Bi": 23.6, "Mg": 6.8, "Se": 36.5}}, "structure": {"cell": {"a": 4.405, "b": 18.909, "c": 12.809}, "sites": [["Ba", "4a", 0, 0.1014, 0], ["Ba", "4a", 0, 0.1253, 0.3788], ["Bi", "4a", 0, 0.2203, 0.6622], ["Mg", "4a", 0, 0.436, 0.2337], ["Se", "4a", 0, 0.0619, 0.633], ["Se", "4a", 0, 0.2738, 0.0124], ["Se", "4a", 0, 0.3025, 0.314], ["Se", "4a", 0, 0.3666, 0.6855], ["Se", "4a", 0, 0.4968, 0.9023]], "relaxed_in": "r²SCAN+rVV10", "starting_structure": "a calculated one from the Alexandria database"}, "ground_state": {"method": "r²SCAN+rVV10", "program": "our DFT code", "energy_above_hull_meV_per_atom": 91, "magnetic_order": "none"}, "run_times": {"this_property": ["Our DFT code, r²SCAN+rVV10 single point with Bader charges (18 atoms, 180 k-points): 77 s on 16 vCPUs (Intel Xeon)."]}}